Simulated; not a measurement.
{"formula": "Co2ZrIn", "space_group": "Fm-3m", "property": "orbital make-up of the electronic states", "method": {"name": "r²SCAN, with Löwdin's projections of the states", "program": "our DFT code", "known_error": "In our tests on 61 crystals, our DFT code and VASP agreed within 0.05 eV on a centre and 1 point on a share nine times in ten, but another choice of orbitals often changes a share by 10 to 60% of itself, and typically moves a centre by 0.1 eV, or by 0.3 for an early metal's d and 0.7 for a metal's p."}, "notes": ["Our DFT code projects the states on free atoms' orbitals, made orthogonal by Löwdin's method, and our own script averages over energy, so counts and shares are approximate.", "A shell's centre is the mean energy of the middle 80% of its filled states, over all its element's atoms, and its marks are the means around their 10% and 90% points. Its count includes its share of the bonds, so a formally empty shell has one too.", "Energies are from the Fermi level, and states are counted down to −12 eV, or −17 for Zr 4d, In 5s and In 5p. A shell may have gaps between its marks, so its centre is a mean and needn't be a level. Weight in a distant band can pull a mark far out, and the centre too.", "Densities of states are of both spins, and are converged to about 5%, except beside narrow peaks and in dips. Those at the Fermi level are averaged over about 0.1 eV, so beside a steep edge they take in its tail.", "The rest of the states lies in shells that aren't named, such as most elements' outer s, or in no orbital, as between the atoms. Most metals' empty p shells aren't projected on, so their neighbours' counts and shares take in part of that weight.", "These states are calculated without spin–orbit coupling, which would split In 5p.", "The remaining notes are on the crystal's structure and ground state.", "r²SCAN can give a metal moments that are too large, or that the real one lacks, and can choose the wrong order."], "caution": "The crystal's structure or ground state is in some doubt; see the notes after the results.", "structure": {"cell": {"a": 6.3}, "sites": [["Co", "8c", 0.25, 0.25, 0.25], ["Zr", "4a", 0, 0, 0], ["In", "4b", 0.5, 0.5, 0.5]], "relaxed_in": "r²SCAN", "starting_structure": "a calculated one from the Open Quantum Materials Database"}, "values": {"filled_shells": {"Co 3d": {"electrons_per_atom": 7.8, "centre_eV": -2.21, "lower_mark_eV": -3.7, "upper_mark_eV": -1.1}, "Zr 4d": {"electrons_per_atom": 3.3, "centre_eV": -2.48, "lower_mark_eV": -5.3, "upper_mark_eV": -1.0}, "In 5s": {"electrons_per_atom": 1.2, "centre_eV": -6.85, "lower_mark_eV": -8.3, "upper_mark_eV": -3.3}, "In 5p": {"electrons_per_atom": 2.7, "centre_eV": -3.19, "lower_mark_eV": -5.4, "upper_mark_eV": -1.0}}, "states_at_the_fermi_level_per_eV_per_atom": 0.28, "mean_states_per_eV_per_atom_in_ranges_from_the_fermi_level": {"−1.5 to 0 eV": 0.98, "−0.3 to 0 eV": 0.27, "0 to 0.3 eV": 0.35, "0 to 1.5 eV": 0.57}, "shares_at_the_fermi_level_percent": {"Co 3d": 49, "Zr 4d": 24, "In 5p": 15, "In 5s": 1, "the rest": 11}, "states_at_the_fermi_level_per_eV_per_atom_of_its_element": {"Co 3d": 0.27, "Zr 4d": 0.27, "In 5s": 0.009, "In 5p": 0.16}}, "ground_state": {"method": "r²SCAN", "program": "our DFT code", "energy_above_hull_meV_per_atom": 0, "magnetic_order": "antiferromagnetic"}, "notes_on_the_results": {"notes": ["Within 1.5 eV of the Fermi level the density of states, per eV and atom and averaged over about 0.1 eV, is highest (2.98) at −1.35 eV. It stays above half of that from −1.98 to −1.18 eV, which reaches beyond those 1.5 eV. Within 1.5 eV of the Fermi level it is lowest (0.26) at −0.15 eV.", "The remaining notes are on the crystal's structure and ground state.", "In its magnetic order, a distortion strains the crystal by up to 1.9%, which is averaged out in the structure that is given."]}, "run_times": {"this_property": ["Our DFT code, r²SCAN single point with density of states (8 atoms, 384 k-points, 2,475-point k-mesh for the density of states, spin-polarised): 24 s on 16 vCPUs (AMD EPYC)."]}}